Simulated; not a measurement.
{"formula": "CdZnGe2P4", "space_group": "I-4", "property": "point defect", "of": {"defect": "V on Zn's site"}, "method": {"name": "r²SCAN supercell at one k-point, searched from several starting structures in PBEsol, corrected for its size, and set against HSE06's band edges", "program": "VASP 6.6.1, with our DFT code for the band edges and the permittivity, and pydefect 0.10.1 for the correction", "known_error": "Twenty-nine levels of Ti to Cu, nearly all in tetrahedral semiconductors, were 0.2 eV from measured ones on average, but both in gaps of over 3.5 eV were 0.8 too high; formation energies were 0.5 eV off for Schottky and Frenkel pairs, nearly all in halides, and a like calculation of neutral oxygen vacancies was 0.8 eV off."}, "notes": ["Charges from +3 to −3 were calculated, in a supercell of 48 atoms whose images lie 10.4 Å apart. There, at one mean-value k-point, away from Γ, VASP relaxed 39 defect structures with PBEsol, and then, with r²SCAN, the best at each charge that the defect held. A relaxation stops, often at its first step in the second functional, once it is predicted to gain under 4 meV more in the first or 8 meV in the second, and that gain is counted. One that runs out of steps may have up to 50 meV left. The size correction (after Kumagai and Oba) uses a static permittivity of 12.8 to 12.9 by axis.", "The remaining notes are on the crystal's structure and ground state.", "The gap in r²SCAN is typically 20 to 30% too narrow, by our tests."], "caution": "Some of these results are doubtful; see the notes after them.", "values": {"host_band_gap_eV": 1.84, "stable_charges": [1, 0, -1], "further_charges_may_be_stable": true, "transition_levels": [{"charges": "+1/0", "above_valence_band_eV": 0.89, "below_conduction_band_eV": 0.96}, {"charges": "0/-1", "above_valence_band_eV": 1.74, "below_conduction_band_eV": 0.11}], "formation_energy_with_fermi_level_at_valence_band_top_eV": {"+2": 0.81, "+1": 0.44, "0": 1.32, "-1": 3.06, "-2": 5.2, "-3": 7.66}, "formation_energy_with_fermi_level_in_mid_gap_eV": 1.32, "growth_for_these_energies": {"favours_the_defect": "most", "chemical_potentials_from_elements_at_0_K_eV": {"V": -1.69, "Zn": -0.87}, "in_equilibrium_with": ["the phases into which the crystal would decompose, in its place", "elemental Ge", "solid ZnGeP₂ from the Materials Project", "solid VP₂ from the Materials Project"]}, "unpaired_electrons": {"+1": 2, "0": 3, "-1": null}, "capture_of_a_carrier": {"charge_before": 1, "captures": "electron", "zero_phonon_line_eV": 0.96, "relaxation_energy_eV": 0.19, "mean_phonon_energy_meV": 26, "huang_rhys_factor": 7.3, "classical_barrier_to_nonradiative_capture_eV": 0.81, "emission_peak_if_radiative_eV": 0.77, "emission_width_at_300_K_eV": 0.24}}, "structure": {"cell": {"a": 5.594, "c": 10.817}, "sites": [["Cd", "2a", 0, 0, 0], ["Zn", "2c", 0, 0.5, 0.25], ["Ge", "2b", 0, 0, 0.5], ["Ge", "2d", 0, 0.5, 0.75], ["P", "8g", 0.2311, 0.2379, 0.6302]], "relaxed_in": "r²SCAN", "starting_structure": "a calculated one from the Open Quantum Materials Database"}, "ground_state": {"method": "r²SCAN", "program": "our DFT code", "energy_above_hull_meV_per_atom": 12, "magnetic_order": "none"}, "notes_on_the_results": {"notes": ["Aligned by the mean electrostatic potential, HSE06's valence-band top lies 0.27 eV below r²SCAN's, and its conduction-band bottom 0.19 eV above r²SCAN's, whose gap is 1.38 eV with the supercell's settings. Unless it is said below, a deep level stays put while those edges move, so its depth changes by that edge's shift.", "At a charge of +1, with two unpaired electrons and 86% of the atoms' spin on one V, it has 4 P at 2.39 Å, where Zn had 4 P at 2.39 Å. At a charge of 0, with three unpaired electrons and 85% of the atoms' spin on one V, it has 4 P at 2.38 to 2.43 Å, where Zn had 4 P at 2.39 Å. At a charge of −1, with four unpaired electrons and 80% of the atoms' spin on one V, it has 4 P at 2.37 to 2.40 Å, where Zn had 4 P at 2.39 Å.", "These energies put the crystal 12 meV per atom above its competing phases of other formulas, which is within the functional's error, so it is taken as level with them, which narrows the chemical potentials' range or fixes them.", "At a charge of +1 the defect can capture an electron from the conduction-band bottom, which frees 0.96 eV. The atoms then move, by 2.3 amu^½ Å in mass-weighted distance, and give 0.19 eV to phonons, so the emission peaks at 0.77 eV. Of that relaxation, 0.03 eV is the correction for the cell's size, mostly for the ions' polarisation beyond it. The motion and its forces are only those within the cell. By the forces that set off that motion, the phonons' mean energy is 26 meV, and so the Huang–Rhys factor is 7.3. That makes the band 0.16 eV wide at half its height in the cold, and 0.24 eV at 300 K. The two states' parabolas cross 0.81 eV up, which is the classical barrier to capture without light. Any error in HSE06's gap passes into these energies. Stiff modes rule the phonons' mean energy, so the Huang–Rhys factor is a lower bound. This isn't the light of a transition within V's own d or f shells, which wasn't calculated. In our tests in GaN, this method's emission peaks were 0.15 to 0.9 eV too low.", "Where V has a partly filled d or f shell, its levels are less sure, since r²SCAN misplaces such a shell. The spin isn't settled, since with two unpaired electrons the charge of −1 lies only about 0.07 eV higher than with four. At a charge of +3 a state with two unpaired electrons lay lowest in PBEsol, but had some of its charge in a band. So the one that was kept, with no unpaired electrons, may be an excited state, and that charge more stable than it seems.", "With the Fermi level at the valence-band top, the formation energy is 1.58 eV at a charge of +3. By these runs that charge is never stable, and in a larger cell the defect may not keep it.", "At a charge of −2 and −3, where it isn't stable, the last carriers may be the band's own, which only so small a cell holds near the defect. The level (0/−1) lies inside r²SCAN's own conduction band, and would leave the gap if it moved with that edge to HSE06's. The level (0/−1) lies so near the conduction-band bottom that the charge −1 may not be stable. Only the nearest neighbours are listed, so longer bonds may be left out."]}, "run_times": {"this_property": ["Our DFT code, r²SCAN single point (8 atoms, 4×4×4 k-mesh): 5 s on 4 vCPUs (Intel Xeon 6975P-C).", "Our DFT code, HSE06 single point with band energies (8 atoms, 5×5×5 k-mesh, bands at 2 k-points): 71 s on 16 vCPUs (AMD EPYC).", "Our DFT code, r²SCAN single point with band energies (8 atoms, 128 k-points, bands at 4 k-points): 6 s on 4 vCPUs (AMD EPYC).", "Our DFT code, r²SCAN DFPT Γ-point phonons, permittivity and Born charges with their ground state (8 atoms, 128 k-points, 9×9×9 k-mesh for the density and further k-points of its own for the field's response): 1.7 min on 16 vCPUs (AMD EPYC).", "pydefect, finite-size charge corrections, 49 runs: 2 to 4 s each on 4 vCPUs, summing to 2.4 min.", "Its runs, timed or not, include those on the perfect crystal, and any on an element, but not those behind its hull of competing phases."]}}